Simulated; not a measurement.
{"formula": "AgPuO(PO4)", "space_group": "C2/c", "property": "magnetic ground state among collinear orders", "method": {"name": "r²SCAN", "program": "dft", "known_error": "On compounds of Ce, Yb and the actinides in our tests, it told rightly whether a magnet has a net moment or is an antiferromagnet in 29 of 41, and gave moments to 30 of 43 that have no magnetic order."}, "notes": ["The moments are spins alone, and a site's is that within a sphere whose radius is about 0.4 of its atom's shortest bond.", "A label such as O1 counts that element's sites, in the structure's order.", "The values with spin–orbit coupling rest on a further run, with no atom moved and the spins started along c. All the others leave it out. A small change in an actinide's spin doesn't show that the coupling matters little.", "A partly filled 5f shell has several states in r²SCAN, and a calculation can end in one that is up to 0.1 eV per atom above the lowest, with another gap and another ranking of the magnetic orders.", "The moments on plutonium are the spins alone, without the orbital moment, which opposes the spin and is usually as large or larger. The real moments on plutonium, and their order, may be quite different, or they may vanish.", "r²SCAN puts the filled 5f levels of plutonium too high and the empty ones too low, so the real gap may be much wider than r²SCAN's, as it was by 1.5 to 2 eV in our tests of three dioxides."], "caution": "Some of these results are doubtful; see the notes after them.", "values": {"magnetic_order": "ferromagnetic", "kind_of_order_is_decided_in_this_method": false, "net_moment_μB_per_formula_unit": 4.0, "magnetisation_T": 0.39, "site_moments_μB": {"Pu": 3.51, "O1": -0.09}, "with_spin_orbit": {"sizes_of_spin_moments_μB": {"Pu": 3.34}, "net_spin_moment_μB_per_formula_unit": 3.85}, "without_it_on_the_same_k_points": {"sizes_of_spin_moments_μB": {"Pu": 3.51}, "net_spin_moment_μB_per_formula_unit": 4.0}, "list_of_orders": [{"order": "spins opposed in none of the Pu–Pu pairs at 4.00 Å and all at 5.86 Å", "energy_meV_per_magnetic_atom": -0.1}, {"order": "spins opposed in none of the Pu–Pu pairs at 4.00 Å and half at 5.86 Å", "energy_meV_per_magnetic_atom": 0.0}, {"order": "parallel spins", "energy_meV_per_magnetic_atom": 0}, {"order": "spins opposed in half of the Pu–Pu pairs at 4.00 Å and half at 5.86 Å", "energy_meV_per_magnetic_atom": 16.8}, {"order": "spins opposed in all of the Pu–Pu pairs at 4.00 Å and all at 5.86 Å", "energy_meV_per_magnetic_atom": 33}]}, "structure": {"cell": {"a": 7.623, "b": 8.902, "c": 7.997, "beta": 117.91}, "sites": [["Ag", "4e", 0, 0.3262, 0.25], ["Pu", "4a", 0, 0, 0], ["P", "4e", 0, 0.6663, 0.25], ["O", "4e", 0, 0.0814, 0.25], ["O", "8f", 0.0658, 0.2349, 0.6317], ["O", "8f", 0.1709, 0.4394, 0.88]], "relaxed_in": "r²SCAN", "starting_structure": "a calculated one from the Alexandria database"}, "ground_state": {"method": "r²SCAN", "program": "dft", "energy_above_hull_meV_per_atom": 35}, "notes_on_the_results": {"notes": ["By their coarse meshes of k-points, the list's energies can be several meV off.", "The magnetic order is undecided, since the lowest states are too close to rank with confidence. One of them has opposed spins and no net moment, and the values are for another. The pairs that O bridges at over 140° are Pu–O–Pu at 4.00 Å (140°).", "This is the lowest state found from nine collinear starts. The list's distances and energies, per Pu, are from rougher runs with fewer k-points, on the structure relaxed from parallel spins. With the full k-points, and relaxed only where that promised a gain, the best other state lies 0.4 meV per Pu higher. The list leaves out further states, from +16.9 up."]}}